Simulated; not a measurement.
{"formula": "BiIn4Te3", "space_group": "I4/mmm", "property": "electric field gradients and quadrupole couplings", "method": {"name": "r²SCAN+rVV10", "program": "dft", "known_error": "In our tests on 74 crystals, 83 quadrupole couplings of various elements lay typically 10% from the measured ones, and within 25% four times in five, though small ones can be far off."}, "notes": ["The gradients are for atoms at rest. Vzz is the tensor's principal value of largest size. A coupling is the size of eQVzz/h, for the isotope's tabulated quadrupole moment Q (Stone, IAEA, INDC(NDS)-0833, 2021, and for Bi arXiv:2503.19488). A site's number counts its element's sites in the structure's order. The gradients are calculated with harder PAW data than usual, which can change the gradients at elements other than Bi by about a tenth.", "Spin–orbit coupling is left out, which can move the gradients at and beside Bi, In and Te. In our tests it moved some heavy elements' by next to nothing, and Bi's in Bi₂Se₃ by over half."], "caution": "Some of these results are doubtful; see the notes after them.", "values": {"sites": {"Bi": {"Vzz_1e21_V_per_m2": 3.16, "asymmetry": 0.0, "Vzz_axis": "along c (towards a neighbouring In)", "isotope": "209Bi", "quadrupole_coupling_size_MHz": 32.2, "highest_NQR_line_MHz": 5.37}, "In1": {"Vzz_1e21_V_per_m2": -7.15, "asymmetry": 0.01, "isotope": "115In", "quadrupole_coupling_size_MHz": 133, "highest_NQR_line_MHz": 22.2}, "In2": {"Vzz_1e21_V_per_m2": -3.24, "asymmetry": 0.0, "isotope": "115In", "quadrupole_coupling_size_MHz": 60.4, "highest_NQR_line_MHz": 10.1}, "Te1": {"Vzz_1e21_V_per_m2": 5.1, "asymmetry": 0.0}, "Te2": {"Vzz_1e21_V_per_m2": null}}}, "structure": {"cell": {"a": 6.193, "c": 12.381}, "sites": [["Bi", "2a", 0, 0, 0], ["In", "4c", 0, 0.5, 0], ["In", "4e", 0, 0, 0.2505], ["Te", "2b", 0, 0, 0.5], ["Te", "4d", 0, 0.5, 0.25]], "relaxed_in": "r²SCAN+rVV10", "starting_structure": "a calculated one from the Alexandria database"}, "ground_state": {"method": "r²SCAN+rVV10", "program": "dft", "energy_above_hull_meV_per_atom": 26, "magnetic_order": "none"}, "notes_on_the_results": {"notes": ["In 10²¹ V/m², Vzz comes out as −0.37 (asymmetry 0.00) at Te2. That isn't given as a value, since it changes much with the k-points.", "At Bi, a coarser mesh of k-points changes the gradient by 10%.", "By Löwdin's projections, Bi's p orbital along the axis of Vzz holds 1.10 electrons, and the two across it 1.11 each on average. These counts move charge from anions to cations, so they compare only between sites with like neighbours, and to about 0.03 electron. In our tests an imbalance of under 0.2 electron followed the gradient poorly.", "At In1, In2 and Te1, a coarser mesh of k-points may change the gradient by up to a quarter, or by 0.04 × 10²¹ V/m² where it is small."]}, "run_times": {"this_property": ["r²SCAN+rVV10 single point with electric field gradients, 2 runs (8 atoms, 800 eV cutoff): 26 s (864 k-points) and 44 s (2,025 k-points) on 16 vCPUs (AMD EPYC).", "r²SCAN+rVV10 single point (8 atoms, 392 k-points): 23 s on 4 vCPUs (AMD EPYC).", "Together these used 20 vCPU-minutes."]}}